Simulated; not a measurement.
{"formula": "BaSiN2", "space_group": "Cmce", "property": "band gap", "method": {"name": "HSE06, without phonons or spin–orbit coupling, but for the values that name the coupling", "program": "dft"}, "notes": ["HSE06's band edges were sought on its k-mesh, at points where the ground state's bands lie at or near their edges, and where its own levels pointed to a narrower gap. So a place that symmetry doesn't fix is usually taken from those bands, and is only rough.", "Coordinates of k are in the reciprocal axes of the conventional cell."], "values": {"band_gap_eV": 4.12, "gap_type": "indirect", "valence_top_at": "zone-boundary point k = (0, 1, 0)", "conduction_bottom_at": "near k = (0.2, 0.5, 0)", "least_direct_gap_eV": 4.28, "least_direct_gap_at": "near k = (0, 0.59, 0)", "band_gap_with_spin_orbit_eV": 4.12}, "structure": {"cell": {"a": 5.612, "b": 11.444, "c": 7.595}, "sites": [["Ba", "8f", 0, 0.1638, 0.0638], ["Si", "8f", 0, 0.0487, 0.6402], ["N", "8e", 0.25, 0.4044, 0.25], ["N", "8f", 0, 0.1012, 0.4201]], "relaxed_in": "r²SCAN", "starting_structure": "a measured one from the Crystallography Open Database"}, "measured": ["The measured optical gap is about 4.1 eV, at an unstated temperature, taken here to be of the form with space group Cmce (Duan et al., Chemistry of Materials, 2008).", "A measured optical gap includes the effect of vibrations, which usually narrow it, by as much as 1 eV in the widest gaps. The exciton's binding lowers it too, and only some calculations include that. It can lie above a calculated one where the gap is indirect or forbidden, or where it is read from a Tauc plot, which depends on the kind of transition that is assumed."], "ground_state": {"method": "r²SCAN", "program": "dft", "energy_above_hull_meV_per_atom": 0, "band_gap_eV": 3.42, "magnetic_order": "none"}, "notes_on_the_results": {"notes": ["Spin–orbit coupling doesn't change the gap in r²SCAN on this structure, and so is taken not to change HSE06's."], "on_the_method": {"known_error": "In our tests on crystals other than halides to which it gave 4 to 6 eV, HSE06 missed 14 measured band gaps by 0.4 eV on average, nearly always too narrow, and 28 edges of absorption by as much, either way."}}, "run_times": {"this_property": ["HSE06 single point with band energies (16 atoms, 32 k-points, bands at 4 k-points): 37 s on 16 vCPUs (AMD EPYC).", "r²SCAN+SOC single point with band energies (16 atoms, 45 k-points, with a search for the band edges): 2.1 min on 16 vCPUs (AMD EPYC).", "Together these used 43 vCPU-minutes.", "Of these, the runs added for a study of the band edges with spin–orbit coupling used 33 vCPU-minutes."]}}